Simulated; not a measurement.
{"formula": "BaB2Se4", "space_group": "Cccm", "property": "point defect", "of": {"defect": "K on Ba's site"}, "method": {"name": "HSE06 supercell at one k-point, with the atoms held where r²SCAN+rVV10 left them after a search in PBEsol, and corrected for its size", "program": "VASP 6.6.1, with our DFT code for the band gap and the permittivities, and pydefect 0.10.1 for the correction", "known_error": "Only two deep acceptors' levels were checked, which were 0.06 and 0.13 eV deeper than measured; it binds localised holes less deeply than our study in r²SCAN, by up to 2 eV in the widest gaps."}, "notes": ["Charges from +1 to −1 were calculated, in a supercell of 56 atoms whose images lie 11.1 Å apart. There, at one mean-value k-point, away from Γ, VASP relaxed eight defect structures with PBEsol, and then, with r²SCAN+rVV10, the best at each charge that the defect held. A relaxation stops, often at its first step in the second functional, once it is predicted to gain under 4 meV more in the first or 8 meV in the second, and that gain is counted. One that runs out of steps may have up to 50 meV left. The size correction (after Kumagai and Oba) uses a static permittivity of 7.5 to 9.9 by axis.", "Only the nearest neighbours are listed, so longer bonds may be left out.", "The remaining notes are on the crystal's structure and ground state.", "The crystal lies 16 meV per atom above another structure of this formula, one built by analogy with a form of BaB₂S₄, in space group Cc.", "The gap in r²SCAN+rVV10 is typically 20 to 30% too narrow, by our tests."], "caution": "Some of these results are doubtful; see the notes after them.", "structure": {"cell": {"a": 5.542, "b": 11.079, "c": 11.089}, "sites": [["Ba", "4a", 0, 0, 0.25], ["B", "8l", 0.0002, 0.2517, 0], ["Se", "8k", 0.25, 0.25, 0.1393], ["Se", "8l", 0.2495, 0.8894, 0]], "relaxed_in": "r²SCAN+rVV10", "starting_structure": "a calculated one, made by putting other elements into a structure from the Materials Project or the Crystallography Open Database and relaxing it with the learned potential PET-OMat"}, "values": {"host_band_gap_eV": 2.54, "stable_charges": [0, -1], "further_charges_may_be_stable": true, "transition_levels": [{"charges": "0/-1", "above_valence_band_eV": 0.15, "below_conduction_band_eV": 2.39, "kind": "shallow acceptor"}]}, "ground_state": {"method": "r²SCAN+rVV10", "program": "our DFT code", "energy_above_hull_meV_per_atom": 16, "magnetic_order": "none"}, "notes_on_the_results": {"notes": ["VASP then ran HSE06 on two of the defect's structures and on the perfect cell, with the atoms held. Those are the states that were stable in r²SCAN or might become so, and the hybrid hasn't tested any other charge. The valence-band top is the perfect cell's highest level, moved by r²SCAN's step from its k-point to the true top, and the gap of 2.5 eV is HSE06's by our DFT code.", "As the Fermi level rises through the gap, the defect's charge goes from 0 to −1. (0/−1) is shallow: no deeper state of its hole was found, and a hydrogen-like model with a calculated band mass of 0.75 free-electron masses binds it by roughly 0.15 eV. No positive state was found to be stable in the gap (but no starting structure put a second hole into the first one's distortion).", "Counting from the valence-band top, the study from r²SCAN+rVV10's energies, in the same gap, has (0/−1) at 0.27 eV. That study's energy at a charge of 0 isn't plain r²SCAN's, whose self-interaction tends to spread a carrier. The trapped hole's energy is taken from its orbital, as calculated in the same structure without that carrier.", "At a charge of −1, it has 8 Se at 3.32 Å and 4 B at 3.92 Å, where Ba had 8 Se at 3.33 Å and 4 B at 3.93 Å.", "A shallow level's depth isn't the hybrid's own, since the model takes its mass and permittivity from the study in r²SCAN. HSE06 often makes so wide a gap too narrow, by a few tenths of an eV or, in the widest, by over 2 eV, so levels may lie further from one edge or both than is given, and one just inside the true gap may be missed."]}, "run_times": {"this_property": ["Our DFT code, r²SCAN single point, 2 runs (14 atoms): 9 s (24 k-points) and 20 s (144 k-points) on 4 vCPUs (AMD EPYC).", "Our DFT code, r²SCAN single point with band energies (14 atoms, 24 k-points, bands at 56 k-points): 12 s on 16 vCPUs (AMD EPYC).", "Our DFT code, r²SCAN single point with band energies, 2 runs (14 atoms): 12 s (81 k-points, bands at 4 k-points) and 13 s (24 k-points, bands at 8 k-points) on 4 vCPUs.", "Our DFT code, HSE06 single point with band energies (14 atoms, 24 k-points, bands at 1 k-point): 96 s on 16 vCPUs (Intel Xeon).", "Our DFT code, r²SCAN DFPT Γ-point phonons, permittivity and Born charges with their ground state (14 atoms, 48 k-points, further k-points of its own for the field's response): 2.6 min on 16 vCPUs (Intel Xeon).", "pydefect, finite-size charge corrections, 15 runs: 2 to 3 s each on 4 vCPUs (AMD EPYC), summing to 32 s.", "Its runs, timed or not, include those on the perfect crystal, and the semilocal search for the defect's structures."]}}